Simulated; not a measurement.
{"formula": "Ca2Zn2P3", "space_group": "C2/m", "property": "elastic stiffness", "method": {"name": "r²SCAN, from the stresses under strains of about 1% with the atoms relaxed, at 0 K", "program": "dft", "known_error": "In our tests of r²SCAN on semiconductors and insulators without moments, the bulk modulus was typically 6% from the measured one (167 crystals), and the shear modulus 4%, mostly too high (57)."}, "notes": ["The constants are the independent ones, in Voigt's notation, with x along a and y in the plane of a and b.", "The first three moduli are a polycrystal's, as Hill's means of Reuss's and Voigt's bounds, and they give the sound speeds and the Debye temperature. The hydrostatic bulk modulus is a single crystal's, in the limit of zero pressure. The minimum conductivity is Cahill's estimate of what vibrations alone would carry in the same solid fully disordered, at high temperature, and isn't the crystal's.", "An elastically stable crystal can still have unstable vibrations."], "structure": {"cell": {"a": 15.193, "b": 4.037, "c": 11.211, "beta": 126.17}, "sites": [["Ca", "4i", 0.1105, 0, 0.4558], ["Ca", "4i", 0.2314, 0, 0.8328], ["Zn", "4i", 0.0904, 0, 0.1544], ["Zn", "4i", 0.4582, 0, 0.1863], ["P", "4i", 0.1159, 0, 0.9626], ["P", "4i", 0.3464, 0, 0.6977], ["P", "4i", 0.4259, 0, 0.3814]], "relaxed_in": "r²SCAN", "starting_structure": "a calculated one, made by putting other elements into a structure from the Materials Project or the Crystallography Open Database and relaxing it with the learned potential PET-OMat"}, "values": {"bulk_modulus_GPa": 68.6, "shear_modulus_GPa": 46.1, "young_modulus_GPa": 113, "poisson_ratio": 0.23, "elastically_stable": true, "elastic_constants_GPa": {"C11": 136, "C12": 27.8, "C13": 34.7, "C22": 149, "C23": 41.1, "C33": 129, "C44": 52.4, "C55": 47.2, "C66": 33.3, "C15": -6.1, "C25": 3.0, "C35": -11.1, "C46": -5.3}, "density_g_per_cm3": 3.64, "hydrostatic_bulk_modulus_GPa": 68.2, "bulk_modulus_bounds_GPa": [68.2, 69.0], "shear_modulus_bounds_GPa": [44.9, 47.3], "universal_anisotropy_index": 0.28, "bulk_over_shear_modulus": 1.49, "young_moduli_along_x_y_z_GPa": [124, 133, 110], "linear_compressibilities_along_x_y_z_per_TPa": [5.26, 4.29, 5.11], "longitudinal_sound_speed_km_per_s": 5.98, "transverse_sound_speed_km_per_s": 3.56, "mean_sound_speed_km_per_s": 3.94, "debye_temperature_K": 434, "minimum_lattice_thermal_conductivity_W_per_m_K": 1.0}, "ground_state": {"method": "r²SCAN", "program": "dft", "energy_above_hull_meV_per_atom": 14, "magnetic_order": "none"}, "notes_on_the_results": {"notes": ["The remaining notes are on the crystal's structure and ground state.", "At its size, the gap in r²SCAN is typically 20 to 40% too narrow, by our tests, and can be under half the real one."]}, "run_times": {"this_property": ["r²SCAN relaxation in a fixed cell for the elastic constants, 9 runs (14 atoms, 200 k-points): from 17 s (2 steps) to 49 s (4 steps) on 16 vCPUs (AMD EPYC), summing to 5.1 min."]}}